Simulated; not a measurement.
{"formula": "Co2Ni5Ir", "space_group": "Immm", "property": "magnetic ground state among collinear orders", "method": {"name": "r²SCAN", "program": "dft", "known_error": "On metals of V to Ni other than oxides and halides in our tests, it told rightly whether a magnet has a net moment or is an antiferromagnet in 82 of 96, made strong magnets' net moments 14% too large on average, and gave moments to 13 of 22 that have no magnetic order. Its competing phases and elements may have used any of our builds. Put on one zero, their energies agreed within 0.13 meV per atom in nine of ten, but about one magnetic run in fifty ended in another state."}, "notes": ["The moments are spins alone, and a site's is that within a sphere whose radius is about 0.4 of its atom's shortest bond.", "A label such as Ni1 counts that element's sites, in the structure's order.", "The values with spin–orbit coupling rest on a further run, with no atom moved and the spins started along c. All the others leave it out.", "Moments that are too large can reverse the polarisation's sign, as they do in iron.", "r²SCAN puts the magnetic metals Cr, Fe and Co too low in energy beside many of their compounds, so one that has been made can seem unstable, most of all where that element is among its competing phases.", "In our tests r²SCAN made most magnetic metals' net moments too large, a few by over half. A weak moment can be several times too large, and even a large one may not be real."], "caution": "Some of these results are doubtful; see the notes after them.", "values": {"magnetic_order": "ferromagnetic", "kind_of_order_is_decided_in_this_method": true, "net_moment_μB_per_formula_unit": 8.12, "magnetisation_T": 1.06, "site_moments_μB": {"Co": 2.02, "Ni1": 0.82, "Ni2": 0.82, "Ir": 0.58}, "spin_polarisation_at_fermi_level_percent": -62, "with_spin_orbit": {"sizes_of_spin_moments_μB": {"Co": 2.03, "Ni": 0.84, "Ir": 0.57}, "net_spin_moment_μB_per_formula_unit": 8.23}, "without_it_on_the_same_k_points": {"sizes_of_spin_moments_μB": {"Co": 2.04, "Ni": 0.85, "Ir": 0.64}, "net_spin_moment_μB_per_formula_unit": 8.36}, "list_of_orders": [{"order": "parallel spins", "energy_meV_per_magnetic_atom": 0}, {"order": "spins opposed in all of the Co–Ni2 pairs at 2.34 Å, none of the Ni2–Ni2 pairs at 2.42 Å and none of the Co–Ni2 pairs at 2.46 Å (0.6 to 0.9 μB on Ni)", "energy_meV_per_magnetic_atom": 61}, {"order": "spins opposed in half of the Co–Ni2 pairs at 2.34 Å, none of the Ni2–Ni2 pairs at 2.42 Å and half of the Co–Ni2 pairs at 2.46 Å (0.5 to 0.7 μB on Ni)", "energy_meV_per_magnetic_atom": 83}]}, "structure": {"cell": {"a": 2.492, "b": 7.691, "c": 9.347}, "sites": [["Co", "4i", 0, 0, 0.2542], ["Ni", "2a", 0, 0, 0], ["Ni", "8l", 0, 0.27, 0.3706], ["Ir", "2d", 0.5, 0, 0.5]], "relaxed_in": "r²SCAN", "starting_structure": "a calculated one from the Alexandria database"}, "ground_state": {"method": "r²SCAN", "program": "dft", "energy_above_hull_meV_per_atom": 92}, "notes_on_the_results": {"notes": ["By their coarse meshes of k-points, the list's energies can be several meV off.", "The polarisation is averaged over about 0.1 eV, and is negative since it favours the minority spin.", "This is the lowest state found from 19 collinear starts. The list's distances and energies, per Co or Ni atom, are from rougher runs with fewer k-points, on the structure relaxed from parallel spins. With the two compared states relaxed and with the full k-points, the best other state lies 59 meV per Co or Ni atom higher. The list leaves out further states, from +117 up."]}}